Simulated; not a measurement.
{"series": "The ions of HfMeX2, in the gas", "what_changes": "the ligand X", "about": "These values are gathered from the members' own records, and the series may have further members that aren't given here. A pair of members is compared in the methods that have both. The methods disagree on it if two put it in opposite orders, each by more than any stated margin, and it's otherwise too close to tell if one is within that margin. Signs are counted likewise. A percentage is null where the mean size is within the margin. Agreement between methods doesn't show that they're right.", "quantities": [{"quantity": "the vertical ionisation energy, in eV", "methods_and_checks": ["Single points in PySCF, in a triple-zeta basis with diffuse functions (quadruple zeta for CCSD(T)), on ωB97X-D3(BJ) structures, with a shared spin–orbit shift and, unless the value is vertical, zero-point energy. A member may never have been made. The check that follows covers only the members that are marked as within it. On 24 measured vertical ionisation energies of transition metals' compounds (d⁰ and d¹⁰ halides and oxides, metallocenes and two carbonyls), ωB97M-V is off by a mean of 0.22 eV (2.3%), which passes the limit of 5% that was set beforehand, as do its trends."], "members": [{"member": "HfCp2Me (X = Cp)", "ωB97M-V": 5.59, "PBE0-D3(BJ)": 5.63, "r²SCAN-D4": 5.74, "B2GP-PLYP-D3(BJ)": 5.58}, {"member": "Hf(MeCp)2Me (X = MeCp, methylcyclopentadienyl)", "ωB97M-V": 5.44, "PBE0-D3(BJ)": 5.47, "r²SCAN-D4": 5.58, "B2GP-PLYP-D3(BJ)": 5.43}, {"member": "HfMeF2 (X = F)", "ωB97M-V": 7.68, "PBE0-D3(BJ)": 7.77, "r²SCAN-D4": 7.83, "B2GP-PLYP-D3(BJ)": 7.72, "CCSD(T)": 7.7}, {"member": "HfMeCl2 (X = Cl)", "ωB97M-V": 7.64, "PBE0-D3(BJ)": 7.67, "r²SCAN-D4": 7.74, "B2GP-PLYP-D3(BJ)": 7.64, "CCSD(T)": 7.65}, {"member": "HfMe(NMe2)2 (X = NMe2, dimethylamido)", "ωB97M-V": 5.77, "PBE0-D3(BJ)": 5.78, "r²SCAN-D4": 5.86, "B2GP-PLYP-D3(BJ)": 5.71}], "agreement": {"margin": 0.05, "all methods": {"on_each_member's_sign": {"agree": 5, "disagree": 0}, "on_each_pair's_order": {"agree": 9, "disagree": 0, "too_close_to_tell": 1}}, "PBE0-D3(BJ) against ωB97M-V": {"on_each_member's_sign": {"agree": 5, "disagree": 0}, "on_each_pair's_order": {"agree": 9, "disagree": 0, "too_close_to_tell": 1}, "mean_difference": 0.04, "mean_absolute_difference_as_percent_of_the_mean_size": 0.6, "mean_absolute_difference_in_changes_between_members_as_percent_of_their_mean_size": 2.6}, "r²SCAN-D4 against ωB97M-V": {"on_each_member's_sign": {"agree": 5, "disagree": 0}, "on_each_pair's_order": {"agree": 9, "disagree": 0, "too_close_to_tell": 1}, "mean_difference": 0.126, "mean_absolute_difference_as_percent_of_the_mean_size": 2.0, "mean_absolute_difference_in_changes_between_members_as_percent_of_their_mean_size": 2.6}, "B2GP-PLYP-D3(BJ) against ωB97M-V": {"on_each_member's_sign": {"agree": 5, "disagree": 0}, "on_each_pair's_order": {"agree": 9, "disagree": 0, "too_close_to_tell": 1}, "mean_difference": -0.008, "mean_absolute_difference_as_percent_of_the_mean_size": 0.4, "mean_absolute_difference_in_changes_between_members_as_percent_of_their_mean_size": 3.2}, "CCSD(T) against ωB97M-V": {"on_each_member's_sign": {"agree": 2, "disagree": 0}, "on_each_pair's_order": {"agree": 0, "disagree": 0, "too_close_to_tell": 1}, "mean_difference": 0.015, "mean_absolute_difference_as_percent_of_the_mean_size": 0.2, "mean_absolute_difference_in_changes_between_members_as_percent_of_their_mean_size": null}}}, {"quantity": "the adiabatic ionisation energy, in eV", "methods_and_checks": ["Single points in PySCF, in a triple-zeta basis with diffuse functions (quadruple zeta for CCSD(T)), on ωB97X-D3(BJ) structures, with a shared spin–orbit shift and, unless the value is vertical, zero-point energy. A member may never have been made. Each ion has the lowest form that any start reached. Other isomers weren't searched for, and may lie lower. The check that follows covers only the members that are marked as within it. On 23 measured adiabatic ionisation energies of transition metals' compounds (small oxides, carbonyls, Cp compounds and three monofluorides), ωB97M-V is off by a mean of 0.22 eV (2.9%), which passes the limit of 5% that was set beforehand, as do its trends."], "members": [{"member": "HfCp2Me (X = Cp)", "ωB97M-V": 5.55, "PBE0-D3(BJ)": 5.59, "r²SCAN-D4": 5.69, "B2GP-PLYP-D3(BJ)": 5.56}, {"member": "Hf(MeCp)2Me (X = MeCp, methylcyclopentadienyl)", "ωB97M-V": 5.41, "PBE0-D3(BJ)": 5.43, "r²SCAN-D4": 5.53, "B2GP-PLYP-D3(BJ)": 5.41}, {"member": "HfMeF2 (X = F)", "ωB97M-V": 7.26, "PBE0-D3(BJ)": 7.28, "r²SCAN-D4": 7.28, "B2GP-PLYP-D3(BJ)": 7.3, "CCSD(T)": 7.32}, {"member": "HfMeCl2 (X = Cl)", "ωB97M-V": 7.26, "PBE0-D3(BJ)": 7.22, "r²SCAN-D4": 7.24, "B2GP-PLYP-D3(BJ)": 7.24, "CCSD(T)": 7.29}, {"member": "HfMe(NMe2)2 (X = NMe2, dimethylamido)", "ωB97M-V": 5.55, "PBE0-D3(BJ)": 5.56, "r²SCAN-D4": 5.59, "B2GP-PLYP-D3(BJ)": 5.5}], "agreement": {"margin": 0.05, "all methods": {"on_each_member's_sign": {"agree": 5, "disagree": 0}, "on_each_pair's_order": {"agree": 8, "disagree": 0, "too_close_to_tell": 2}}, "PBE0-D3(BJ) against ωB97M-V": {"on_each_member's_sign": {"agree": 5, "disagree": 0}, "on_each_pair's_order": {"agree": 8, "disagree": 0, "too_close_to_tell": 2}, "mean_difference": 0.01, "mean_absolute_difference_as_percent_of_the_mean_size": 0.4, "mean_absolute_difference_in_changes_between_members_as_percent_of_their_mean_size": 3.1}, "r²SCAN-D4 against ωB97M-V": {"on_each_member's_sign": {"agree": 5, "disagree": 0}, "on_each_pair's_order": {"agree": 8, "disagree": 0, "too_close_to_tell": 2}, "mean_difference": 0.06, "mean_absolute_difference_as_percent_of_the_mean_size": 1.1, "mean_absolute_difference_in_changes_between_members_as_percent_of_their_mean_size": 7.8}, "B2GP-PLYP-D3(BJ) against ωB97M-V": {"on_each_member's_sign": {"agree": 5, "disagree": 0}, "on_each_pair's_order": {"agree": 8, "disagree": 0, "too_close_to_tell": 2}, "mean_difference": -0.004, "mean_absolute_difference_as_percent_of_the_mean_size": 0.4, "mean_absolute_difference_in_changes_between_members_as_percent_of_their_mean_size": 3.9}, "CCSD(T) against ωB97M-V": {"on_each_member's_sign": {"agree": 2, "disagree": 0}, "on_each_pair's_order": {"agree": 0, "disagree": 0, "too_close_to_tell": 1}, "mean_difference": 0.045, "mean_absolute_difference_as_percent_of_the_mean_size": 0.6, "mean_absolute_difference_in_changes_between_members_as_percent_of_their_mean_size": null}}}, {"quantity": "the adiabatic electron affinity, in eV", "methods_and_checks": ["Single points in PySCF, in a triple-zeta basis with diffuse functions (quadruple zeta for CCSD(T)), on ωB97X-D3(BJ) structures, with a shared spin–orbit shift and, unless the value is vertical, zero-point energy. A member may never have been made. Each ion has the lowest form that any start reached. Other isomers weren't searched for, and may lie lower. The check that follows covers only the members that are marked as within it. On 36 measured adiabatic electron affinities of transition metals' compounds (mostly oxides and carbonyls, with only two halides), ωB97M-V is off by a mean of 0.20 eV (9.8%), which passes the limit of 12% that was set beforehand, as do its trends."], "members": [{"member": "HfCp2Me (X = Cp)", "note": "HfCp2Me⁻ holds its electron so weakly that more diffuse functions might bind it markedly more.", "ωB97M-V": 0.09, "PBE0-D3(BJ)": 0.12, "r²SCAN-D4": 0.16, "B2GP-PLYP-D3(BJ)": 0.22}, {"member": "Hf(MeCp)2Me (X = MeCp, methylcyclopentadienyl)", "ωB97M-V": 0.13, "PBE0-D3(BJ)": 0.15, "r²SCAN-D4": 0.2, "B2GP-PLYP-D3(BJ)": 0.26}, {"member": "HfMeF2 (X = F)", "ωB97M-V": 0.9, "PBE0-D3(BJ)": 0.82, "r²SCAN-D4": 0.74, "B2GP-PLYP-D3(BJ)": 0.93, "CCSD(T)": 1.05}, {"member": "HfMeCl2 (X = Cl)", "ωB97M-V": 1.03, "PBE0-D3(BJ)": 0.92, "r²SCAN-D4": 0.85, "B2GP-PLYP-D3(BJ)": 1.06, "CCSD(T)": 1.19}, {"member": "HfMe(NMe2)2 (X = NMe2, dimethylamido)", "ωB97M-V": 0.17, "PBE0-D3(BJ)": 0.12, "r²SCAN-D4": 0.09, "B2GP-PLYP-D3(BJ)": 0.25}], "agreement": {"margin": 0.05, "all methods": {"on_each_member's_sign": {"agree": 5, "disagree": 0}, "on_each_pair's_order": {"agree": 7, "disagree": 1, "too_close_to_tell": 2}}, "PBE0-D3(BJ) against ωB97M-V": {"on_each_member's_sign": {"agree": 5, "disagree": 0}, "on_each_pair's_order": {"agree": 7, "disagree": 0, "too_close_to_tell": 3}, "mean_difference": -0.038, "mean_absolute_difference_as_percent_of_the_mean_size": 12.5, "mean_absolute_difference_in_changes_between_members_as_percent_of_their_mean_size": 14.3}, "r²SCAN-D4 against ωB97M-V": {"on_each_member's_sign": {"agree": 5, "disagree": 0}, "on_each_pair's_order": {"agree": 7, "disagree": 1, "too_close_to_tell": 2}, "mean_difference": -0.056, "mean_absolute_difference_as_percent_of_the_mean_size": 24.1, "mean_absolute_difference_in_changes_between_members_as_percent_of_their_mean_size": 27.5}, "B2GP-PLYP-D3(BJ) against ωB97M-V": {"on_each_member's_sign": {"agree": 5, "disagree": 0}, "on_each_pair's_order": {"agree": 7, "disagree": 0, "too_close_to_tell": 3}, "mean_difference": 0.08, "mean_absolute_difference_as_percent_of_the_mean_size": 17.2, "mean_absolute_difference_in_changes_between_members_as_percent_of_their_mean_size": 11.3}, "CCSD(T) against ωB97M-V": {"on_each_member's_sign": {"agree": 2, "disagree": 0}, "on_each_pair's_order": {"agree": 1, "disagree": 0}, "mean_difference": 0.155, "mean_absolute_difference_as_percent_of_the_mean_size": 16.1, "mean_absolute_difference_in_changes_between_members_as_percent_of_their_mean_size": 7.7}}}, {"quantity": "the peak of the total cross section for ionisation by electrons, in Å²", "methods_and_checks": ["The binary-encounter-Bethe (BEB) model, on PySCF's Hartree–Fock orbitals with its threshold moved to DFT's ionisation energy, or on G₀W₀'s levels from ωB97X-D3(BJ). Both have core potentials beyond Ne. On 1 measured peak cross section of a transition metal's compound, BEB on Hartree–Fock's levels is off by 0.30 Å² (2.0%), but that is too few to judge."], "members": [{"member": "HfCp2Me (X = Cp)", "BEB on Hartree–Fock's levels": 29.7, "BEB on G₀W₀'s levels": 33.8}, {"member": "Hf(MeCp)2Me (X = MeCp, methylcyclopentadienyl)", "BEB on Hartree–Fock's levels": 35.0, "BEB on G₀W₀'s levels": 40.0}, {"member": "HfMeF2 (X = F)", "BEB on Hartree–Fock's levels": 8.77, "BEB on G₀W₀'s levels": 10.1}, {"member": "HfMeCl2 (X = Cl)", "BEB on Hartree–Fock's levels": 13.4, "BEB on G₀W₀'s levels": 15.0}, {"member": "HfMe(NMe2)2 (X = NMe2, dimethylamido)", "BEB on Hartree–Fock's levels": 23.6, "BEB on G₀W₀'s levels": 26.9}], "agreement": {"BEB on G₀W₀'s levels against BEB on Hartree–Fock's levels": {"on_each_member's_sign": {"agree": 5, "disagree": 0}, "on_each_pair's_order": {"agree": 10, "disagree": 0}, "mean_difference": 3.07, "mean_absolute_difference_as_percent_of_the_mean_size": 13.9, "mean_absolute_difference_in_changes_between_members_as_percent_of_their_mean_size": 14.3}}}, {"quantity": "the mean static electronic polarisability, in Å³", "methods_and_checks": ["ωB97M-V without its VV10 term, in PySCF, with all electrons in x2c-TZVPPall and diffuse functions. The polarisability is the electronic part alone, from the dipole in small static fields. The check that follows covers only the members that are marked as within it. On 16 measured polarisabilities (of hydrides, halides, three metallocenes and OsO4), ωB97M-V is off by a mean of 0.31 Å³ (3.6%), which passes the limit of 6% that was set beforehand, as do its trends."], "members": [{"member": "HfCp2Me (X = Cp)", "ωB97M-V": 23.1}, {"member": "Hf(MeCp)2Me (X = MeCp, methylcyclopentadienyl)", "ωB97M-V": 26.9}, {"member": "HfMeF2 (X = F)", "ωB97M-V": 9.2}, {"member": "HfMeCl2 (X = Cl)", "ωB97M-V": 13.0}, {"member": "HfMe(NMe2)2 (X = NMe2, dimethylamido)", "ωB97M-V": 20.9}]}]}